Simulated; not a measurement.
{"formula": "Pd14AuTe", "space_group": "Amm2", "property": "Mössbauer parameters", "of": {"nucleus": "197Au"}, "method": {"name": "r²SCAN", "program": "dft", "known_error": "Those of linear gold(I) were 11 to 38% too small, and those of square-planar gold(III) up to 1.9 mm/s off, most of all where the measured one is near zero. These runs use the DFT code's usual PAW data, as the ground state did."}, "notes": ["The hyperfine field rests on the calculated magnetic order, leaves out its orbital and dipolar parts, which can be as large, and isn't given as a value. It has hardly been tested at this nucleus, and may be several times off.", "Spin–orbit coupling is left out, which can move the gradients at and beside Au and Te. In our tests it moved some heavy elements' by next to nothing, and Bi's in Bi₂Se₃ by over half.", "The gradients are those of the magnetic state, whose order, uneven filling of the orbitals or slight distortion can give a site a gradient or an asymmetry that the structure's symmetry forbids."], "caution": "The crystal's structure or ground state is in some doubt; see the notes after the results.", "values": {"sites": {"Au": {"isomer_shift_mm_per_s": null, "quadrupole_splitting_mm_per_s": 1.75, "Vzz_1e21_V_per_m2": 16.3, "asymmetry": 0.29, "Vzz_axis": "along b (towards a neighbouring Te)", "contact_hyperfine_field_T": null}}}, "structure": {"cell": {"a": 9.094, "b": 5.783, "c": 9.452}, "sites": [["Pd", "2a", 0, 0, 0], ["Pd", "2a", 0, 0, 0.4964], ["Pd", "4c", 0.2447, 0, 0.6756], ["Pd", "4c", 0.2458, 0, 0.1792], ["Pd", "4d", 0, 0.249, 0.7484], ["Pd", "4e", 0.5, 0.2489, 0.6096], ["Pd", "8f", 0.249, 0.247, 0.9282], ["Au", "2b", 0.5, 0, 0.3575], ["Te", "2b", 0.5, 0, 0.8589]], "relaxed_in": "r²SCAN", "starting_structure": "a calculated one from the Alexandria database"}, "ground_state": {"method": "r²SCAN", "program": "dft", "energy_above_hull_meV_per_atom": 55, "magnetic_order": "ferromagnetic", "kind_of_order_is_decided_in_this_method": false}, "notes_on_the_results": {"notes": ["The parameters are for atoms at rest. Velocities are for the γ ray of 77.3 keV. The splitting has the sign of eQVzz, for the ground level's tabulated quadrupole moment Q of +547 mb (Stone, IAEA, INDC(NDS)-0833, 2021).", "At Au the isomer shift comes out as +0.79 mm/s.", "At Au the calculation gives a contact hyperfine field of −4.3 T, counted as positive along the crystal's net spin moment.", "By Löwdin's projections in the DFT code, Au's d orbitals hold 9.72 electrons, and dxy + dx²−y² − (dxz + dyz)/2 − dz² is +0.04, with z along the axis of Vzz. These counts move charge from anions to cations, so they compare only between sites with like neighbours, and to about 0.03 electron. A positive imbalance makes Vzz more positive, but uneven p orbitals, which aren't counted, often outweigh it.", "The isomer shift is against a source in Pt, from the density at the nucleus by a straight line that is fitted to the measured shifts of 12 sites. It misses those by nearly a fifth of their range, so the shift isn't given as a value.", "The remaining notes are on the crystal's structure and ground state.", "The magnetic order is undecided, since the lowest states are too close to rank with confidence. DFT often gives a metal weak moments that the real one lacks, so this one's may not be real."]}, "run_times": {"this_property": ["r²SCAN single point with electric field gradients (16 atoms, 864 k-points, spin-polarised): 4.5 min on 16 vCPUs (Intel Xeon).", "r²SCAN single point with electric field gradients on a coarser k-mesh as a check (16 atoms, 360 k-points, spin-polarised): 77 s on 16 vCPUs (Intel Xeon).", "r²SCAN single point (16 atoms, 960 k-points, spin-polarised): 8.4 min on 16 vCPUs (Intel Xeon).", "Together these used 3.8 vCPU-hours."]}}